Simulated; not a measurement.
{"formula": "Sr2Pb2GdCu3O8", "space_group": "P4/mmm", "property": "magnetic ground state among collinear orders", "method": {"name": "r²SCAN+U (U = 3 eV on Cu)", "program": "dft", "known_error": "It can choose the wrong order, or give one to a crystal that really has none, and on three antiferromagnets of divalent Cu in our tests, r²SCAN with a U made the strongest coupling 1.3 to 1.9 times the measured one. Its competing phases and elements may have used one too. Put on one zero, their energies agreed within 0.13 meV per atom in nine of ten, but about one magnetic run in fifty ended in another state."}, "notes": ["The moments are spins alone, and a site's is that within a sphere whose radius is about 0.4 of its atom's shortest bond.", "A label such as Cu2 counts that element's sites, in the structure's order.", "The values with spin–orbit coupling rest on a further run, with no atom moved and the spins started along c. All the others leave it out.", "In our tests on ten oxides and oxychlorides of divalent Cu, the gap in r²SCAN with a U missed measured ones by 0.4 eV on average, and was from 1.0 too narrow to 0.4 too wide.", "With spin–orbit coupling a gap in r²SCAN+U is usually too narrow, so it needn't be nearer the real one than the gap without.", "Where Cu is beyond divalent, the gap and the moments can be false: r²SCAN with a U gave both to LaCuO₃, whose films are paramagnetic metals (Wang et al., arXiv:2504.07369, 2025)."], "caution": "Some of these results are doubtful; see the notes after them.", "values": {"magnetic_order": "antiferromagnetic", "kind_of_order_is_decided_in_this_method": true, "net_moment_μB_per_formula_unit": 0.0, "site_moments_μB": {"Gd": [6.89, -6.89], "Cu2": [0.59, -0.59]}, "with_spin_orbit": {"sizes_of_spin_moments_μB": {"Gd": 6.86, "Cu": {"from": 0.0, "to": 0.59}}}, "without_it_on_the_same_k_points": {"sizes_of_spin_moments_μB": {"Gd": 6.89, "Cu": {"from": 0.0, "to": 0.59}}}, "list_of_orders": [{"order": "the ground state's order (spins opposed in all of the Cu2–Cu2 pairs at 3.44 Å, all at 3.82 Å, all at 12.41 Å and half of the Cu2–Gd pairs at 3.20 Å)", "energy_meV_per_magnetic_atom": -117}, {"order": "spins opposed in none of the Cu2–Cu2 pairs at 3.44 Å, all at 3.82 Å, none at 12.41 Å and half of the Cu2–Gd pairs at 3.20 Å", "energy_meV_per_magnetic_atom": -114}, {"order": "spins opposed in all of the Cu2–Cu2 pairs at 3.44 Å, half at 3.82 Å, all at 12.41 Å and half of the Cu2–Gd pairs at 3.20 Å", "energy_meV_per_magnetic_atom": -62}, {"order": "parallel spins", "energy_meV_per_magnetic_atom": 0}]}, "structure": {"cell": {"a": 3.82, "c": 15.845}, "sites": [["Sr", "2g", 0, 0, 0.2205], ["Pb", "2h", 0.5, 0.5, 0.3865], ["Gd", "1a", 0, 0, 0], ["Cu", "1b", 0, 0, 0.5], ["Cu", "2h", 0.5, 0.5, 0.1067], ["O", "2g", 0, 0, 0.3826], ["O", "2h", 0.5, 0.5, 0.2511], ["O", "4i", 0, 0.5, 0.0938]], "relaxed_in": "r²SCAN+U (U = 3 eV on Cu)", "starting_structure": "a calculated one from the Materials Project"}, "ground_state": {"method": "r²SCAN+U", "program": "dft", "energy_above_hull_meV_per_atom": 13}, "notes_on_the_results": {"notes": ["By their coarse meshes of k-points, the list's energies can be several meV off.", "Cu spins are opposed in all of the Cu2–Cu2 pairs at 3.38 Å and in all at 3.82 Å. Gd spins are opposed in all of the Gd–Gd pairs at 3.82 Å and in none at 5.40 Å. The pairs of Cu spins that O bridges at over 140° are Cu–O–Cu at 3.82 Å (168°), all opposed.", "This is the lowest state found from 12 collinear starts. The list's distances and energies, per magnetic atom, are from rougher runs with fewer k-points, on the structure relaxed from parallel spins. With the two compared states relaxed and with the full k-points, this state lies 121 meV per magnetic atom below parallel spins. The list leaves out further states, from −62 up. In the list, the state at 0 is a metal. The atoms that count as magnetic here are all of the Gd and 2/3 of the Cu.", "The electrons with a U may settle in several states, and this is the lowest that a search found in this cell.", "The ground state's band edges weren't searched for again with spin–orbit coupling, so its gap with that may be too wide."]}}